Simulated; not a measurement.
{"formula": "W3Fe", "space_group": "Cmmm", "property": "optical response and colour of a metal", "method": {"name": "r²SCAN", "program": "dft", "known_error": "In our tests on 21 metals, its reflectance near 633 nm missed the measured one by 4 percentage points in the median, but by 19 to 28 in copper, TiN and AuAl₂, and in an earlier test by 38 in VN."}, "notes": ["The spectrum is that of independent particles, without local fields or spin–orbit coupling. The free electrons' damping isn't calculated, but taken as 0.1 eV. The transitions between bands are smeared by 0.1 eV, and their lifetimes, which would smooth peaks and dips, are left out.", "A reflectance is a flat surface's at normal incidence, and the colour is that of its mirror reflection in daylight. They and ε are means over polarisations. The film is free-standing and has that mean ε, and the sunlight is AM1.5G. The sphere is far smaller than the wavelength, and a value for a range is a mean over photon energy.", "These are the figures of the magnetic order that is given, and can change much with that order. The plasma energy and colour can be far off if the moments are false.", "The lowest plasmon is taken as the first energy at which ε₁ rises through zero with an ε₂ under 2, or under 5 if that zero is sharp.", "The remaining notes are on the crystal's structure and ground state.", "r²SCAN puts the magnetic metals Cr, Fe and Co too low in energy beside many of their compounds, so one that has been made can seem unstable, most of all where that element is among its competing phases.", "r²SCAN can give a metal moments that are too large, or that the real one lacks, and can choose the wrong order."], "values": {"unscreened_plasma_energy_of_free_electrons_eV": 5.62, "least_unscreened_plasma_energy_over_polarisations_eV": 3.29, "polarisation_of_plasmon_and_onset": "along b", "lowest_plasmon_eV": null, "interband_onset_eV": null, "reflectance_percent": {"450 nm": 54, "550 nm": 57, "633 nm": 58, "650 nm": 58}, "permittivity_at_633_nm": {"ε1": 1.3, "ε2": 27}, "interband_ε2": {"0.5 eV": 85, "0.75 eV": 66, "1 eV": 39, "1.25 eV": 32, "1.5 eV": 29, "2 eV": 27, "3 eV": 19, "5 eV": 18}, "colour_CIELAB": {"L*": 80, "a*": 0, "b*": 3, "C*": 3}, "sunlight_absorbed_by_an_opaque_piece_percent": 37, "daylight_through_a_10_nm_film_percent": 17, "width_of_hyperbolic_range_eV": 0.0, "absorption_of_a_small_sphere_in_water_um2_per_um3": {"400 to 700 nm": 11, "700 to 1350 nm": 4.4}, "mean_interband_ε2_from_800_to_2500_nm": 47}, "structure": {"cell": {"a": 3.154, "b": 4.376, "c": 8.667}, "sites": [["W", "2a", 0, 0, 0], ["W", "4l", 0, 0.5, 0.2606], ["Fe", "2d", 0, 0, 0.5]], "relaxed_in": "r²SCAN", "starting_structure": "a calculated one from the Alexandria database"}, "ground_state": {"method": "r²SCAN", "program": "dft", "energy_above_hull_meV_per_atom": 110, "magnetic_order": "antiferromagnetic"}, "notes_on_the_results": {"notes": ["The free electrons' plasma energy is 5.62 eV (6.3 along a, 6.7 along b and 3.3 along c). The plasmon is given for light polarised along b, where the crystal conducts best. That polarisation's ε₁ first rises through zero at 1.74 eV, but with an ε₂ of 26 that is too damped to count as a plasmon. That polarisation has no plasmon up to 24 eV.", "For light polarised along b, the ε₂ of the transitions between bands is already over 1 at 0.3 eV, the lowest energy that is looked at, so no onset is given.", "At 633 nm, depending on the polarisation, it reflects 57% along a, 57% along b and 60% along c, a contrast of 3 points.", "The absorption of a small sphere of it in water has no strong, clear peak between 0.5 and 5 eV, but rises to 30 μm² per μm³ by 5 eV. The sphere's plasmon needs ε₁ near −3.5 and a small ε₂.", "From 4.06 eV to 4.95 eV, ε₁ is negative for one polarisation and positive for another, and that is the widest of several such stretches. But to count as hyperbolic it has to be larger in size than ε₂ in both, and no such range is 0.05 eV wide. Within that stretch it comes nearest at 4.44 eV, where ε is −0.32 + 19i along a, 1.9 + 18i along b and −1.7 + 17i along c."]}, "run_times": {"this_property": ["r²SCAN single point with independent-particle optics (8 atoms, 1,764 k-points, 882-point k-mesh for the optics, 139 bands, k·p interpolation between the k-points, spin-polarised): 6.7 min on 16 vCPUs (Intel Xeon)."]}}